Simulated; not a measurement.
{"formula": "BaSrCuGe3", "space_group": "Fmmm", "property": "electric field gradients and quadrupole couplings", "method": {"name": "r²SCAN", "program": "dft", "known_error": "In our tests on 74 crystals, 83 quadrupole couplings of various elements lay typically 10% from the measured ones, and within 25% four times in five, though small ones can be far off."}, "notes": ["The gradients are for atoms at rest. Vzz is the tensor's principal value of largest size. A coupling is the size of eQVzz/h, for the isotope's tabulated quadrupole moment Q (Stone, IAEA, INDC(NDS)-0833, 2021). A site's number counts its element's sites in the structure's order."], "caution": "Some of these results are doubtful; see the notes after them.", "structure": {"cell": {"a": 8.552, "b": 9.698, "c": 14.682}, "sites": [["Ba", "8h", 0, 0.2438, 0], ["Sr", "8f", 0.25, 0.25, 0.25], ["Cu", "8i", 0, 0, 0.333], ["Ge", "8i", 0, 0, 0.1722], ["Ge", "16n", 0.2442, 0, 0.4135]], "relaxed_in": "r²SCAN", "starting_structure": "a calculated one from the Open Quantum Materials Database"}, "values": {"sites": {"Ba": {"Vzz_1e21_V_per_m2": 3.23, "asymmetry": 0.58, "isotope": "137Ba", "quadrupole_coupling_size_MHz": 18.4, "highest_NQR_line_MHz": 9.7}, "Sr": {"Vzz_1e21_V_per_m2": -1.11, "asymmetry": 0.43, "isotope": "87Sr", "quadrupole_coupling_size_MHz": 8.21, "highest_NQR_line_MHz": 1.35}, "Cu": {"Vzz_1e21_V_per_m2": 4.87, "asymmetry": 0.02, "Vzz_axis": "along b", "isotope": "63Cu", "quadrupole_coupling_size_MHz": 25.9, "highest_NQR_line_MHz": 13.0}, "Ge1": {"Vzz_1e21_V_per_m2": 7.41, "asymmetry": 0.02, "isotope": "73Ge", "quadrupole_coupling_size_MHz": 35.1, "highest_NQR_line_MHz": 5.85}, "Ge2": {"Vzz_1e21_V_per_m2": 7.86, "asymmetry": 0.27, "isotope": "73Ge", "quadrupole_coupling_size_MHz": 37.3, "highest_NQR_line_MHz": 6.17}}}, "ground_state": {"method": "r²SCAN", "program": "dft", "energy_above_hull_meV_per_atom": 0, "magnetic_order": "none"}, "notes_on_the_results": {"notes": ["By Löwdin's projections, Cu's d orbitals hold 9.73 electrons, and dxy + dx²−y² − (dxz + dyz)/2 − dz² is −0.05, with z along the axis of Vzz. These counts move charge from anions to cations, so they compare only between sites with like neighbours, and to about 0.03 electron. A positive imbalance makes Vzz more positive, but uneven p orbitals, which aren't counted, often outweigh it.", "At Ba, Sr, Ge1 and Ge2, a coarser mesh of k-points may change the gradient by up to a quarter, or by 0.04 × 10²¹ V/m² where it is small."]}, "run_times": {"this_property": ["r²SCAN single point with electric field gradients, 2 runs (12 atoms): 14 s (288 k-points) and 20 s (720 k-points) on 16 vCPUs (AMD EPYC).", "r²SCAN single point (12 atoms, 288 k-points): 16 s on 16 vCPUs (AMD EPYC).", "Together these used 13 vCPU-minutes."]}}